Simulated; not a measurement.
{"formula": "K4Zn2SnGe", "space_group": "Amm2", "property": "Mössbauer parameters", "of": {"nucleus": "119Sn"}, "method": {"name": "r²SCAN", "program": "dft", "known_error": "In our tests its isomer shifts missed 27 measured ones by 0.12 mm/s on average, and its splittings were typically a quarter off, and too large for tin(II)."}, "notes": ["The parameters are for atoms at rest. Velocities are for the γ ray of 23.87 keV. The splitting has the sign of eQVzz, for the excited level's tabulated quadrupole moment Q of −132 mb (Stone, IAEA, INDC(NDS)-0833, 2021).", "The isomer shift is against CaSnO₃ or SnO₂, from the density at the nucleus by a straight line that is fitted to the measured shifts of 27 sites. How well it ranks similar crystals hasn't been tested.", "Spin–orbit coupling is left out, which can move the gradients at and beside Sn. In our tests it moved some heavy elements' by next to nothing, and Bi's in Bi₂Se₃ by over half."], "caution": "The crystal's structure or ground state is in some doubt; see the notes after the results.", "values": {"sites": {"Sn": {"isomer_shift_mm_per_s": 1.94, "quadrupole_splitting_mm_per_s": 0.18, "Vzz_1e21_V_per_m2": -2.11, "asymmetry": 0.31, "Vzz_axis": "along b"}}}, "structure": {"cell": {"a": 6.26, "b": 10.671, "c": 7.973}, "sites": [["K", "4d", 0, 0.1641, 0], ["K", "4e", 0.5, 0.173, 0.2935], ["Zn", "4c", 0.2693, 0, 0.6645], ["Sn", "2a", 0, 0, 0.418], ["Ge", "2b", 0.5, 0, 0.9038]], "relaxed_in": "r²SCAN", "starting_structure": "a calculated one from the Open Quantum Materials Database"}, "ground_state": {"method": "r²SCAN", "program": "dft", "energy_above_hull_meV_per_atom": 0, "magnetic_order": "none"}, "notes_on_the_results": {"notes": ["By Löwdin's projections, Sn's valence shell holds 1.69 s and 4.10 p electrons, of which the p orbital along the axis of Vzz holds 1.45 electrons, and the two across it 1.32 each on average. These counts move charge from anions to cations, so they compare only between sites with like neighbours, and to about 0.03 electron. In our tests an imbalance of under 0.2 electron followed the gradient poorly. In a few test crystals an s electron was worth about +3.6 mm/s of shift, and a p electron −0.4.", "The remaining notes are on the crystal's structure and ground state.", "In r²SCAN, a gap as narrow as this crystal's is often half the real one, or less."]}, "run_times": {"this_property": ["r²SCAN single point with electric field gradients (8 atoms, 144 k-points): 20 s on 4 vCPUs (Intel Xeon).", "r²SCAN single point (8 atoms, 144 k-points): 28 s on 4 vCPUs (Intel Xeon).", "Together these used 3.2 vCPU-minutes."]}}